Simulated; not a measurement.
{"material": "amorphous Si₀.₉Ta₀.₁O₁.₄₉N₀.₃₇ on GaN", "family": "amorphous insulators on GaN and silicon carbide", "design": {"channel": "GaN", "host": "Si", "guest": "Ta", "share": 0.1, "nitrogen": 0.2}, "what": "one periodic stack of amorphous Si₀.₉Ta₀.₁O₁.₄₉N₀.₃₇ and GaN(0001), with two interfaces", "formula": "Ga120Ta4H18N138O70Si39", "method": "Quenched from the melt with the learned potential PET-MAD, and partly relaxed in r²SCAN with the channel's inner planes held. The barriers use this stack's line-up, HSE06 edges for the channel, and dielectric-dependent PBE0 edges for the vibrating glass. The channel is two mirrored halves, whose backs are capped with hydrogen and face each other across a gap.", "check_against_measurements": {"summary": "Barriers for holes were compared with 18 photoemission values from three groups, mostly of simple oxides on GaN. A change of insulator within one group's values was 0.63 eV off, against 1.03 eV for predicting no change, but among the metal oxides alone it was hardly better than predicting no change. Barriers for electrons failed the same check (1.6 eV off, no better than no change), and oxynitrides, the interface's own dipole and the other properties are unchecked.", "properties": {"barrier for holes": {"bar": "missed, with an error in a change of 0.63 eV, where 0.5 was allowed and predicting no change gives 1.03", "least_change_taken_as_resolved": "0.65 eV"}}, "failed": {"barrier for electrons": "an error in a change of 1.63 eV, against a bar of 0.50 and 1.60 for predicting no change"}}, "known_limit": "Against 12 measured cases on GaN and SiC, ten of this method's conduction edges were within about 0.8 eV, as often high as low. MgO's was about 3 eV too low, and that of an oxide of Al and Ti 1.5 eV too high. So a change in the barrier for electrons between insulators was no better than predicting none.", "caveats": ["By our own rule, a cell is partly crystallised if its cations' strongest Bragg peak is over half a perfect crystal's. Glassy ones have 0.15 to 0.4 of it, and some lie between.", "The hybrid's gaps of these glasses can miss those of real films by about 2 eV either way. Silica's is 9.9 eV against a measured 8.9 (Afanas'ev and Stesmans, 2000), and MgO's barriers on GaN are 2.3 eV for holes and 0.1 for electrons, against a measured 1.2 and 2.8 (Supardan and colleagues, 2019)."], "against_photoemission": "This very pair wasn't compared. In the check's SiO₂ on GaN, the barrier for holes is within 0.1 eV of the median of 2 series of measurements (whose values span 1.2 eV). Nitrogen moves the valence edge, and this design may miss by another amount.", "quench_ps": 13.8, "partly_crystallised": false, "strongest_bragg_peak_of_the_cations": 0.274, "barriers_ev": {"electrons": 3.501, "holes": 0.383}, "r2scan_gap_at_one_k_point_ev": 0.638, "largest_force_left_ev_angstrom": 0.015, "structure_from_learned_potential": {"lattice_angstrom": [[9.567, 5.524, 0.0], [-9.567, 5.524, 0.0], [0.0, 0.0, 47.097]], "sites_fractional": [["Ga", 0.0019, 0.5007, 0.5963], ["Ga", 0.1687, 0.837, 0.5948], ["Ga", 0.0053, 0.9978, 0.594], ["Ga", 0.1588, 0.3275, 0.5986], ["Ga", 0.3235, 0.6654, 0.599], ["Ga", 0.3347, 0.1688, 0.5923], ["Ga", 0.4919, 0.4926, 0.5969], ["Ga", 0.664, 0.8299, 0.5898], ["Ga", 0.5023, 0.0035, 0.5975], ["Ga", 0.6701, 0.3422, 0.5932], ["Ga", 0.8396, 0.6642, 0.5965], ["Ga", 0.8345, 0.1667, 0.5973], ["N", 0.1652, 0.6693, 0.5818], ["N", 0.3412, 0.0046, 0.5811], ["N", 0.1678, 0.1699, 0.5811], ["N", 0.3255, 0.4994, 0.5839], ["N", 0.4966, 0.8315, 0.5838], ["N", 0.4986, 0.3343, 0.5804], ["N", 0.6649, 0.6616, 0.5844], ["N", 0.8334, 0.9993, 0.5836], ["N", 0.6706, 0.1705, 0.5834], ["N", 0.8403, 0.5027, 0.5805], ["N", 0.0005, 0.832, 0.5802], ["N", 0.9962, 0.3293, 0.5826], ["Ga", 0.1662, 0.6668, 0.5409], ["Ga", 0.3343, 0.0003, 0.5402], ["Ga", 0.1671, 0.1684, 0.5402], ["Ga", 0.3311, 0.4997, 0.542], ["Ga", 0.4967, 0.8325, 0.5408], ["Ga", 0.4996, 0.3336, 0.5397], ["Ga", 0.6667, 0.6637, 0.5407], ["Ga", 0.8351, 0.0018, 0.5403], ["Ga", 0.6674, 0.1672, 0.5411], ["Ga", 0.8357, 0.5011, 0.5401], ["Ga", 0.0005, 0.8327, 0.54], ["Ga", 0.0, 0.3333, 0.5412], ["N", 0.0, 0.5, 0.527], ["N", 0.1667, 0.8333, 0.527], ["N", 0.0, 0.0, 0.527], ["N", 0.1667, 0.3333, 0.527], ["N", 0.3333, 0.6667, 0.527], ["N", 0.3333, 0.1667, 0.527], ["N", 0.5, 0.5, 0.527], ["N", 0.6667, 0.8333, 0.527], ["N", 0.5, 0.0, 0.527], ["N", 0.6667, 0.3333, 0.527], ["N", 0.8333, 0.6667, 0.527], ["N", 0.8333, 0.1667, 0.527], ["Ga", 0.0, 0.5, 0.4854], ["Ga", 0.1667, 0.8333, 0.4854], ["Ga", 0.0, 0.0, 0.4854], ["Ga", 0.1667, 0.3333, 0.4854], ["Ga", 0.3333, 0.6667, 0.4854], ["Ga", 0.3333, 0.1667, 0.4854], ["Ga", 0.5, 0.5, 0.4854], ["Ga", 0.6667, 0.8333, 0.4854], ["Ga", 0.5, 0.0, 0.4854], ["Ga", 0.6667, 0.3333, 0.4854], ["Ga", 0.8333, 0.6667, 0.4854], ["Ga", 0.8333, 0.1667, 0.4854], ["N", 0.1667, 0.6667, 0.4719], ["N", 0.3333, 1.0, 0.4719], ["N", 0.1667, 0.1667, 0.4719], ["N", 0.3333, 0.5, 0.4719], ["N", 0.5, 0.8333, 0.4719], ["N", 0.5, 0.3333, 0.4719], ["N", 0.6667, 0.6667, 0.4719], ["N", 0.8333, 1.0, 0.4719], ["N", 0.6667, 0.1667, 0.4719], ["N", 0.8333, 0.5, 0.4719], ["N", 0.0, 0.8333, 0.4719], ["N", 1.0, 0.3333, 0.4719], ["Ga", 0.1667, 0.6667, 0.4303], ["Ga", 0.3333, 1.0, 0.4303], ["Ga", 0.1667, 0.1667, 0.4303], ["Ga", 0.3333, 0.5, 0.4303], ["Ga", 0.5, 0.8333, 0.4303], ["Ga", 0.5, 0.3333, 0.4303], ["Ga", 0.6667, 0.6667, 0.4303], ["Ga", 0.8333, 1.0, 0.4303], ["Ga", 0.6667, 0.1667, 0.4303], ["Ga", 0.8333, 0.5, 0.4303], ["Ga", 0.0, 0.8333, 0.4303], ["Ga", 1.0, 0.3333, 0.4303], ["N", 0.0, 0.5, 0.4167], ["N", 0.1667, 0.8333, 0.4167], ["N", 0.0, 0.0, 0.4167], ["N", 0.1667, 0.3333, 0.4167], ["N", 0.3333, 0.6667, 0.4167], ["N", 0.3333, 0.1667, 0.4167], ["N", 0.5, 0.5, 0.4167], ["N", 0.6667, 0.8333, 0.4167], ["N", 0.5, 0.0, 0.4167], ["N", 0.6667, 0.3333, 0.4167], ["N", 0.8333, 0.6667, 0.4167], ["N", 0.8333, 0.1667, 0.4167], ["Ga", 0.0, 0.5, 0.3752], ["Ga", 0.1667, 0.8333, 0.3752], ["Ga", 0.0, 0.0, 0.3752], ["Ga", 0.1667, 0.3333, 0.3752], ["Ga", 0.3333, 0.6667, 0.3752], ["Ga", 0.3333, 0.1667, 0.3752], ["Ga", 0.5, 0.5, 0.3752], ["Ga", 0.6667, 0.8333, 0.3752], ["Ga", 0.5, 0.0, 0.3752], ["Ga", 0.6667, 0.3333, 0.3752], ["Ga", 0.8333, 0.6667, 0.3752], ["Ga", 0.8333, 0.1667, 0.3752], ["N", 0.1667, 0.6667, 0.3616], ["N", 0.3333, 1.0, 0.3616], ["N", 0.1667, 0.1667, 0.3616], ["N", 0.3333, 0.5, 0.3616], ["N", 0.5, 0.8333, 0.3616], ["N", 0.5, 0.3333, 0.3616], ["N", 0.6667, 0.6667, 0.3616], ["N", 0.8333, 1.0, 0.3616], ["N", 0.6667, 0.1667, 0.3616], ["N", 0.8333, 0.5, 0.3616], ["N", 0.0, 0.8333, 0.3616], ["N", 1.0, 0.3333, 0.3616], ["H", 0.3333, 1.0, 0.3399], ["H", 0.1667, 0.1667, 0.3399], ["H", 0.3333, 0.5, 0.3399], ["H", 0.5, 0.8333, 0.3399], ["H", 0.6667, 0.6667, 0.3399], ["H", 0.6667, 0.1667, 0.3399], ["H", 0.8333, 0.5, 0.3399], ["H", 0.0, 0.8333, 0.3399], ["H", 1.0, 0.3333, 0.3399], ["Ga", 0.0001, 0.5031, 0.0021], ["Ga", 0.1648, 0.8372, 0.0026], ["Ga", 0.0033, 0.0054, 0.0012], ["Ga", 0.1674, 0.3357, 0.0015], ["Ga", 0.3276, 0.6699, 0.9977], ["Ga", 0.3381, 0.1622, 0.9972], ["Ga", 0.4915, 0.5001, 0.0006], ["Ga", 0.6703, 0.8312, 0.9995], ["Ga", 0.5038, 1.0, 0.002], ["Ga", 0.6672, 0.3355, 0.0016], ["Ga", 0.8341, 0.6713, 0.0026], ["Ga", 0.8371, 0.1707, 0.002], ["N", 0.1652, 0.6698, 0.0142], ["N", 0.337, 0.9995, 0.0146], ["N", 0.1767, 0.1728, 0.0131], ["N", 0.3277, 0.5052, 0.0145], ["N", 0.5006, 0.831, 0.012], ["N", 0.4972, 0.3338, 0.0127], ["N", 0.6618, 0.6638, 0.0141], ["N", 0.8326, 0.0007, 0.0138], ["N", 0.668, 0.1672, 0.0146], ["N", 0.8334, 0.5021, 0.0139], ["N", 0.0006, 0.8392, 0.0155], ["N", 0.0033, 0.3378, 0.0151], ["Ga", 0.1675, 0.667, 0.0555], ["Ga", 0.3339, 0.0006, 0.0557], ["Ga", 0.1691, 0.1678, 0.0549], ["Ga", 0.3325, 0.5011, 0.0554], ["Ga", 0.4997, 0.8321, 0.0546], ["Ga", 0.4985, 0.3329, 0.0546], ["Ga", 0.6654, 0.6662, 0.0554], ["Ga", 0.8331, 0.9996, 0.0553], ["Ga", 0.6669, 0.1666, 0.0558], ["Ga", 0.8334, 0.5002, 0.0557], ["Ga", 0.0004, 0.8345, 0.0562], ["Ga", 0.001, 0.3341, 0.0561], ["N", 0.0, 0.5, 0.0687], ["N", 0.1667, 0.8333, 0.0687], ["N", 0.0, 0.0, 0.0687], ["N", 0.1667, 0.3333, 0.0687], ["N", 0.3333, 0.6667, 0.0687], ["N", 0.3333, 0.1667, 0.0687], ["N", 0.5, 0.5, 0.0687], ["N", 0.6667, 0.8333, 0.0687], ["N", 0.5, 0.0, 0.0687], ["N", 0.6667, 0.3333, 0.0687], ["N", 0.8333, 0.6667, 0.0687], ["N", 0.8333, 0.1667, 0.0687], ["Ga", 0.0, 0.5, 0.1103], ["Ga", 0.1667, 0.8333, 0.1103], ["Ga", 0.0, 0.0, 0.1103], ["Ga", 0.1667, 0.3333, 0.1103], ["Ga", 0.3333, 0.6667, 0.1103], ["Ga", 0.3333, 0.1667, 0.1103], ["Ga", 0.5, 0.5, 0.1103], ["Ga", 0.6667, 0.8333, 0.1103], ["Ga", 0.5, 0.0, 0.1103], ["Ga", 0.6667, 0.3333, 0.1103], ["Ga", 0.8333, 0.6667, 0.1103], ["Ga", 0.8333, 0.1667, 0.1103], ["N", 0.1667, 0.6667, 0.1239], ["N", 0.3333, 1.0, 0.1239], ["N", 0.1667, 0.1667, 0.1239], ["N", 0.3333, 0.5, 0.1239], ["N", 0.5, 0.8333, 0.1239], ["N", 0.5, 0.3333, 0.1239], ["N", 0.6667, 0.6667, 0.1239], ["N", 0.8333, 1.0, 0.1239], ["N", 0.6667, 0.1667, 0.1239], ["N", 0.8333, 0.5, 0.1239], ["N", 0.0, 0.8333, 0.1239], ["N", 1.0, 0.3333, 0.1239], ["Ga", 0.1667, 0.6667, 0.1654], ["Ga", 0.3333, 1.0, 0.1654], ["Ga", 0.1667, 0.1667, 0.1654], ["Ga", 0.3333, 0.5, 0.1654], ["Ga", 0.5, 0.8333, 0.1654], ["Ga", 0.5, 0.3333, 0.1654], ["Ga", 0.6667, 0.6667, 0.1654], ["Ga", 0.8333, 1.0, 0.1654], ["Ga", 0.6667, 0.1667, 0.1654], ["Ga", 0.8333, 0.5, 0.1654], ["Ga", 0.0, 0.8333, 0.1654], ["Ga", 1.0, 0.3333, 0.1654], ["N", 0.0, 0.5, 0.179], ["N", 0.1667, 0.8333, 0.179], ["N", 0.0, 0.0, 0.179], ["N", 0.1667, 0.3333, 0.179], ["N", 0.3333, 0.6667, 0.179], ["N", 0.3333, 0.1667, 0.179], ["N", 0.5, 0.5, 0.179], ["N", 0.6667, 0.8333, 0.179], ["N", 0.5, 0.0, 0.179], ["N", 0.6667, 0.3333, 0.179], ["N", 0.8333, 0.6667, 0.179], ["N", 0.8333, 0.1667, 0.179], ["Ga", 0.0, 0.5, 0.2206], ["Ga", 0.1667, 0.8333, 0.2206], ["Ga", 0.0, 0.0, 0.2206], ["Ga", 0.1667, 0.3333, 0.2206], ["Ga", 0.3333, 0.6667, 0.2206], ["Ga", 0.3333, 0.1667, 0.2206], ["Ga", 0.5, 0.5, 0.2206], ["Ga", 0.6667, 0.8333, 0.2206], ["Ga", 0.5, 0.0, 0.2206], ["Ga", 0.6667, 0.3333, 0.2206], ["Ga", 0.8333, 0.6667, 0.2206], ["Ga", 0.8333, 0.1667, 0.2206], ["N", 0.1667, 0.6667, 0.2342], ["N", 0.3333, 1.0, 0.2342], ["N", 0.1667, 0.1667, 0.2342], ["N", 0.3333, 0.5, 0.2342], ["N", 0.5, 0.8333, 0.2342], ["N", 0.5, 0.3333, 0.2342], ["N", 0.6667, 0.6667, 0.2342], ["N", 0.8333, 1.0, 0.2342], ["N", 0.6667, 0.1667, 0.2342], ["N", 0.8333, 0.5, 0.2342], ["N", 0.0, 0.8333, 0.2342], ["N", 1.0, 0.3333, 0.2342], ["H", 0.3333, 1.0, 0.2558], ["H", 0.1667, 0.1667, 0.2558], ["H", 0.3333, 0.5, 0.2558], ["H", 0.5, 0.8333, 0.2558], ["H", 0.6667, 0.6667, 0.2558], ["H", 0.6667, 0.1667, 0.2558], ["H", 0.8333, 0.5, 0.2558], ["H", 0.0, 0.8333, 0.2558], ["H", 1.0, 0.3333, 0.2558], ["O", 0.572, 0.233, 0.8602], ["O", 0.0242, 0.4666, 0.7276], ["N", 0.3731, 0.4354, 0.781], ["O", 0.9548, 0.0529, 0.6766], ["O", 0.741, 0.069, 0.7386], ["O", 0.0232, 0.4863, 0.6342], ["Si", 0.6815, 0.3916, 0.6594], ["O", 0.6252, 0.4392, 0.7722], ["N", 0.6885, 0.8291, 0.9583], ["O", 0.6536, 0.3044, 0.9635], ["Si", 0.2252, 0.6189, 0.8508], ["N", 0.0811, 0.8934, 0.8633], ["N", 0.016, 0.9681, 0.726], ["O", 0.6725, 0.4249, 0.6266], ["O", 0.0193, 0.1649, 0.915], ["O", 0.8754, 0.2158, 0.9646], ["O", 0.0729, 0.6832, 0.6694], ["Ta", 0.1452, 0.6969, 0.9384], ["O", 0.7615, 0.0555, 0.9134], ["Si", 0.0356, 0.7677, 0.7762], ["N", 0.2599, 0.8642, 0.9122], ["N", 0.8152, 0.6497, 0.8602], ["O", 0.0448, 0.9966, 0.631], ["O", 0.4808, 0.9805, 0.7384], ["Si", 0.5361, 0.1654, 0.9491], ["O", 0.8513, 0.1419, 0.791], ["N", 0.5868, 0.8923, 0.7811], ["Si", 0.1358, 0.045, 0.8428], ["O", 0.8997, 0.7268, 0.7568], ["Si", 0.0988, 0.2815, 0.8477], ["O", 0.1702, 0.0088, 0.6782], ["Si", 0.5209, 0.4655, 0.7918], ["O", 0.3857, 0.9452, 0.7938], ["N", 0.6437, 0.7711, 0.834], ["Si", 0.1304, 0.7996, 0.8857], ["Ta", 0.5173, 0.2946, 0.7445], ["O", 0.4283, 0.4487, 0.6334], ["N", 0.8749, 0.9528, 0.7747], ["O", 0.7377, 0.4358, 0.8997], ["O", 0.8464, 0.7026, 0.965], ["Si", 0.9801, 0.1909, 0.6595], ["O", 0.0863, 0.657, 0.769], ["O", 0.4803, 0.4136, 0.7207], ["O", 0.823, 0.1309, 0.6414], ["O", 0.4361, 0.4965, 0.9637], ["O", 0.9868, 0.7391, 0.8098], ["Si", 0.1475, 0.6013, 0.6546], ["O", 0.1564, 0.3773, 0.9586], ["Si", 0.8228, 0.6059, 0.8962], ["Si", 0.8769, 0.8547, 0.7468], ["Si", 0.6721, 0.1102, 0.6567], ["N", 0.1577, 0.8363, 0.9625], ["O", 0.2194, 0.8972, 0.6314], ["Si", 0.6261, 0.0901, 0.7202], ["O", 0.0071, 0.501, 0.9607], ["N", 0.3012, 0.6591, 0.956], ["Si", 0.986, 0.1066, 0.7948], ["N", 0.1234, 0.1845, 0.7697], ["Si", 0.7872, 0.7609, 0.9412], ["O", 0.5909, 0.5127, 0.8226], ["Si", 0.0275, 0.0427, 0.9309], ["Si", 0.3164, 0.3271, 0.7121], ["Si", 0.1466, 0.0705, 0.7488], ["Si", 0.7313, 0.9428, 0.759], ["Ta", 0.533, 0.8366, 0.8208], ["O", 0.0093, 0.0121, 0.8211], ["O", 0.3433, 0.5041, 0.9141], ["Si", 0.1839, 0.0087, 0.644], ["O", 0.9555, 0.3456, 0.9158], ["Si", 0.2473, 0.9762, 0.9381], ["O", 0.1661, 0.0395, 0.9209], ["Si", 0.654, 0.6344, 0.8473], ["Si", 0.5172, 0.995, 0.7719], ["Si", 0.3936, 0.321, 0.6537], ["Si", 0.2165, 0.3668, 0.765], ["Si", 0.301, 0.0329, 0.7926], ["O", 0.7569, 0.2177, 0.8801], ["N", 0.3704, 0.1112, 0.9587], ["O", 0.5539, 0.1732, 0.9152], ["O", 0.0333, 0.0579, 0.9647], ["Ta", 0.6201, 0.9176, 0.9341], ["O", 0.1393, 0.4525, 0.7753], ["O", 0.3379, 0.6984, 0.825], ["O", 0.271, 0.0624, 0.8246], ["N", 0.6247, 0.2415, 0.7246], ["O", 0.0953, 0.2646, 0.6352], ["O", 0.1817, 0.1973, 0.858], ["Si", 0.6751, 0.1758, 0.8478], ["O", 0.9552, 0.205, 0.8663], ["O", 0.1919, 0.5412, 0.6823], ["O", 0.6297, 0.1575, 0.781], ["O", 0.5489, 0.0214, 0.6351], ["O", 0.5222, 0.3267, 0.6708], ["O", 0.8958, 0.697, 0.6325], ["O", 0.7238, 0.643, 0.9165], ["O", 0.3357, 0.6723, 0.8775], ["O", 0.7212, 0.2711, 0.6613], ["O", 0.5338, 0.579, 0.8732], ["O", 0.404, 0.1742, 0.7758], ["Si", 0.9033, 0.1957, 0.8984], ["O", 0.5977, 0.0117, 0.8413], ["Si", 0.9873, 0.7336, 0.8437], ["O", 0.285, 0.305, 0.6786], ["Si", 0.1066, 0.4201, 0.7054], ["N", 0.1128, 0.6847, 0.8571], ["O", 0.635, 0.041, 0.6881], ["O", 0.8966, 0.8931, 0.9226], ["O", 0.3202, 0.1702, 0.6346], ["O", 0.9142, 0.7922, 0.6838], ["Si", 0.4396, 0.6254, 0.8914], ["Si", 0.012, 0.9566, 0.6902], ["Si", 0.0321, 0.4941, 0.7613], ["O", 0.5528, 0.0207, 0.9587], ["O", 0.7795, 0.2814, 0.8248], ["O", 0.2912, 0.6822, 0.6363], ["O", 0.2887, 0.1775, 0.7289], ["O", 0.5395, 0.7737, 0.9083], ["N", 0.9949, 0.6773, 0.9084], ["N", 0.2144, 0.3826, 0.7269], ["Si", 0.9219, 0.6731, 0.6648], ["O", 0.992, 0.2902, 0.6861], ["O", 0.0666, 0.2566, 0.8151], ["Si", 0.6517, 0.2776, 0.8907], ["O", 0.72, 0.8181, 0.7366], ["Si", 0.9936, 0.3516, 0.949], ["N", 0.1573, 0.9451, 0.7712], ["Si", 0.3184, 0.5157, 0.9475], ["Si", 0.7922, 0.247, 0.7914], ["O", 0.1652, 0.4504, 0.8525], ["O", 0.8791, 0.3944, 0.7755], ["O", 0.794, 0.5258, 0.6768]]}, "structure_after_r2scan": {"lattice_angstrom": [[9.567, 5.524, 0.0], [-9.567, 5.524, 0.0], [0.0, 0.0, 47.097]], "sites_fractional": [["Ga", 0.0024, 0.4993, 0.5966], ["Ga", 0.1665, 0.8332, 0.5952], ["Ga", 0.0063, 0.9966, 0.594], ["Ga", 0.1588, 0.3257, 0.5986], ["Ga", 0.3242, 0.6634, 0.5988], ["Ga", 0.3343, 0.1663, 0.5925], ["Ga", 0.4912, 0.4896, 0.5969], ["Ga", 0.6644, 0.8292, 0.5904], ["Ga", 0.5012, 0.0006, 0.5973], ["Ga", 0.6701, 0.3408, 0.5932], ["Ga", 0.8402, 0.6614, 0.5965], ["Ga", 0.8349, 0.1653, 0.5977], ["N", 0.1656, 0.6676, 0.5818], ["N", 0.34, 0.0023, 0.5811], ["N", 0.1685, 0.1686, 0.5811], ["N", 0.3259, 0.4977, 0.5837], ["N", 0.4968, 0.8296, 0.5833], ["N", 0.4981, 0.3318, 0.5803], ["N", 0.6653, 0.6602, 0.5847], ["N", 0.8341, 0.9981, 0.5836], ["N", 0.6706, 0.169, 0.5835], ["N", 0.8405, 0.5001, 0.5803], ["N", 0.9999, 0.8302, 0.58], ["N", 0.9964, 0.3278, 0.5826], ["Ga", 0.166, 0.6666, 0.5411], ["Ga", 0.3342, 0.0001, 0.5404], ["Ga", 0.1673, 0.1684, 0.5404], ["Ga", 0.3308, 0.4994, 0.5421], ["Ga", 0.4967, 0.8322, 0.5409], ["Ga", 0.4994, 0.3331, 0.5398], ["Ga", 0.6668, 0.6636, 0.541], ["Ga", 0.8352, 0.0018, 0.5406], ["Ga", 0.6675, 0.1672, 0.5414], ["Ga", 0.8358, 0.5007, 0.5402], ["Ga", 0.0006, 0.8325, 0.5401], ["Ga", 0.9999, 0.3331, 0.5414], ["N", 0.0, 0.5, 0.527], ["N", 0.1667, 0.8333, 0.527], ["N", 0.0, 0.0, 0.527], ["N", 0.1667, 0.3333, 0.527], ["N", 0.3333, 0.6667, 0.527], ["N", 0.3333, 0.1667, 0.527], ["N", 0.5, 0.5, 0.527], ["N", 0.6667, 0.8333, 0.527], ["N", 0.5, 0.0, 0.527], ["N", 0.6667, 0.3333, 0.527], ["N", 0.8333, 0.6667, 0.527], ["N", 0.8333, 0.1667, 0.527], ["Ga", 0.0, 0.5, 0.4854], ["Ga", 0.1667, 0.8333, 0.4854], ["Ga", 0.0, 0.0, 0.4854], ["Ga", 0.1667, 0.3333, 0.4854], ["Ga", 0.3333, 0.6667, 0.4854], ["Ga", 0.3333, 0.1667, 0.4854], ["Ga", 0.5, 0.5, 0.4854], ["Ga", 0.6667, 0.8333, 0.4854], ["Ga", 0.5, 0.0, 0.4854], ["Ga", 0.6667, 0.3333, 0.4854], ["Ga", 0.8333, 0.6667, 0.4854], ["Ga", 0.8333, 0.1667, 0.4854], ["N", 0.1667, 0.6667, 0.4719], ["N", 0.3333, 1.0, 0.4719], ["N", 0.1667, 0.1667, 0.4719], ["N", 0.3333, 0.5, 0.4719], ["N", 0.5, 0.8333, 0.4719], ["N", 0.5, 0.3333, 0.4719], ["N", 0.6667, 0.6667, 0.4719], ["N", 0.8333, 1.0, 0.4719], ["N", 0.6667, 0.1667, 0.4719], ["N", 0.8333, 0.5, 0.4719], ["N", 0.0, 0.8333, 0.4719], ["N", 1.0, 0.3333, 0.4719], ["Ga", 0.1667, 0.6667, 0.4303], ["Ga", 0.3333, 1.0, 0.4303], ["Ga", 0.1667, 0.1667, 0.4303], ["Ga", 0.3333, 0.5, 0.4303], ["Ga", 0.5, 0.8333, 0.4303], ["Ga", 0.5, 0.3333, 0.4303], ["Ga", 0.6667, 0.6667, 0.4303], ["Ga", 0.8333, 1.0, 0.4303], ["Ga", 0.6667, 0.1667, 0.4303], ["Ga", 0.8333, 0.5, 0.4303], ["Ga", 0.0, 0.8333, 0.4303], ["Ga", 1.0, 0.3333, 0.4303], ["N", 0.0, 0.5, 0.4167], ["N", 0.1667, 0.8333, 0.4167], ["N", 0.0, 0.0, 0.4167], ["N", 0.1667, 0.3333, 0.4167], ["N", 0.3333, 0.6667, 0.4167], ["N", 0.3333, 0.1667, 0.4167], ["N", 0.5, 0.5, 0.4167], ["N", 0.6667, 0.8333, 0.4167], ["N", 0.5, 0.0, 0.4167], ["N", 0.6667, 0.3333, 0.4167], ["N", 0.8333, 0.6667, 0.4167], ["N", 0.8333, 0.1667, 0.4167], ["Ga", 0.0, 0.5, 0.3752], ["Ga", 0.1667, 0.8333, 0.3752], ["Ga", 0.0, 0.0, 0.3752], ["Ga", 0.1667, 0.3333, 0.3752], ["Ga", 0.3333, 0.6667, 0.3752], ["Ga", 0.3333, 0.1667, 0.3752], ["Ga", 0.5, 0.5, 0.3752], ["Ga", 0.6667, 0.8333, 0.3752], ["Ga", 0.5, 0.0, 0.3752], ["Ga", 0.6667, 0.3333, 0.3752], ["Ga", 0.8333, 0.6667, 0.3752], ["Ga", 0.8333, 0.1667, 0.3752], ["N", 0.1667, 0.6667, 0.3616], ["N", 0.3333, 1.0, 0.3616], ["N", 0.1667, 0.1667, 0.3616], ["N", 0.3333, 0.5, 0.3616], ["N", 0.5, 0.8333, 0.3616], ["N", 0.5, 0.3333, 0.3616], ["N", 0.6667, 0.6667, 0.3616], ["N", 0.8333, 1.0, 0.3616], ["N", 0.6667, 0.1667, 0.3616], ["N", 0.8333, 0.5, 0.3616], ["N", 0.0, 0.8333, 0.3616], ["N", 1.0, 0.3333, 0.3616], ["H", 0.3333, 1.0, 0.3399], ["H", 0.1667, 0.1667, 0.3399], ["H", 0.3333, 0.5, 0.3399], ["H", 0.5, 0.8333, 0.3399], ["H", 0.6667, 0.6667, 0.3399], ["H", 0.6667, 0.1667, 0.3399], ["H", 0.8333, 0.5, 0.3399], ["H", 0.0, 0.8333, 0.3399], ["H", 1.0, 0.3333, 0.3399], ["Ga", 0.9997, 0.5024, 0.0014], ["Ga", 0.1645, 0.837, 0.002], ["Ga", 0.0027, 0.0049, 0.0007], ["Ga", 0.1667, 0.335, 0.0009], ["Ga", 0.3271, 0.6687, 0.9973], ["Ga", 0.3372, 0.1616, 0.9965], ["Ga", 0.4908, 0.4993, 0.0001], ["Ga", 0.6696, 0.8309, 0.9986], ["Ga", 0.5034, 0.9996, 0.0015], ["Ga", 0.6666, 0.3346, 0.001], ["Ga", 0.8334, 0.6712, 0.0019], ["Ga", 0.8363, 0.1703, 0.0015], ["N", 0.1647, 0.6692, 0.0139], ["N", 0.3368, 0.9995, 0.0143], ["N", 0.1759, 0.1722, 0.0128], ["N", 0.3271, 0.5043, 0.0143], ["N", 0.5003, 0.8308, 0.0118], ["N", 0.4967, 0.3332, 0.0124], ["N", 0.6612, 0.6635, 0.0137], ["N", 0.8324, 0.0003, 0.0135], ["N", 0.6677, 0.1668, 0.0145], ["N", 0.8332, 0.5019, 0.0135], ["N", 0.0002, 0.8388, 0.0152], ["N", 0.003, 0.3375, 0.0148], ["Ga", 0.1673, 0.667, 0.0552], ["Ga", 0.3339, 0.0006, 0.0554], ["Ga", 0.1691, 0.1679, 0.0547], ["Ga", 0.3322, 0.5009, 0.0552], ["Ga", 0.4998, 0.8322, 0.0544], ["Ga", 0.4983, 0.3328, 0.0543], ["Ga", 0.6653, 0.6662, 0.0551], ["Ga", 0.833, 0.9995, 0.055], ["Ga", 0.6668, 0.1665, 0.0556], ["Ga", 0.8333, 0.5002, 0.0553], ["Ga", 0.0003, 0.8345, 0.0559], ["Ga", 0.001, 0.3341, 0.0558], ["N", 0.0, 0.5, 0.0687], ["N", 0.1667, 0.8333, 0.0687], ["N", 0.0, 0.0, 0.0687], ["N", 0.1667, 0.3333, 0.0687], ["N", 0.3333, 0.6667, 0.0687], ["N", 0.3333, 0.1667, 0.0687], ["N", 0.5, 0.5, 0.0687], ["N", 0.6667, 0.8333, 0.0687], ["N", 0.5, 0.0, 0.0687], ["N", 0.6667, 0.3333, 0.0687], ["N", 0.8333, 0.6667, 0.0687], ["N", 0.8333, 0.1667, 0.0687], ["Ga", 0.0, 0.5, 0.1103], ["Ga", 0.1667, 0.8333, 0.1103], ["Ga", 0.0, 0.0, 0.1103], ["Ga", 0.1667, 0.3333, 0.1103], ["Ga", 0.3333, 0.6667, 0.1103], ["Ga", 0.3333, 0.1667, 0.1103], ["Ga", 0.5, 0.5, 0.1103], ["Ga", 0.6667, 0.8333, 0.1103], ["Ga", 0.5, 0.0, 0.1103], ["Ga", 0.6667, 0.3333, 0.1103], ["Ga", 0.8333, 0.6667, 0.1103], ["Ga", 0.8333, 0.1667, 0.1103], ["N", 0.1667, 0.6667, 0.1239], ["N", 0.3333, 1.0, 0.1239], ["N", 0.1667, 0.1667, 0.1239], ["N", 0.3333, 0.5, 0.1239], ["N", 0.5, 0.8333, 0.1239], ["N", 0.5, 0.3333, 0.1239], ["N", 0.6667, 0.6667, 0.1239], ["N", 0.8333, 1.0, 0.1239], ["N", 0.6667, 0.1667, 0.1239], ["N", 0.8333, 0.5, 0.1239], ["N", 0.0, 0.8333, 0.1239], ["N", 1.0, 0.3333, 0.1239], ["Ga", 0.1667, 0.6667, 0.1654], ["Ga", 0.3333, 1.0, 0.1654], ["Ga", 0.1667, 0.1667, 0.1654], ["Ga", 0.3333, 0.5, 0.1654], ["Ga", 0.5, 0.8333, 0.1654], ["Ga", 0.5, 0.3333, 0.1654], ["Ga", 0.6667, 0.6667, 0.1654], ["Ga", 0.8333, 1.0, 0.1654], ["Ga", 0.6667, 0.1667, 0.1654], ["Ga", 0.8333, 0.5, 0.1654], ["Ga", 0.0, 0.8333, 0.1654], ["Ga", 1.0, 0.3333, 0.1654], ["N", 0.0, 0.5, 0.179], ["N", 0.1667, 0.8333, 0.179], ["N", 0.0, 0.0, 0.179], ["N", 0.1667, 0.3333, 0.179], ["N", 0.3333, 0.6667, 0.179], ["N", 0.3333, 0.1667, 0.179], ["N", 0.5, 0.5, 0.179], ["N", 0.6667, 0.8333, 0.179], ["N", 0.5, 0.0, 0.179], ["N", 0.6667, 0.3333, 0.179], ["N", 0.8333, 0.6667, 0.179], ["N", 0.8333, 0.1667, 0.179], ["Ga", 0.0, 0.5, 0.2206], ["Ga", 0.1667, 0.8333, 0.2206], ["Ga", 0.0, 0.0, 0.2206], ["Ga", 0.1667, 0.3333, 0.2206], ["Ga", 0.3333, 0.6667, 0.2206], ["Ga", 0.3333, 0.1667, 0.2206], ["Ga", 0.5, 0.5, 0.2206], ["Ga", 0.6667, 0.8333, 0.2206], ["Ga", 0.5, 0.0, 0.2206], ["Ga", 0.6667, 0.3333, 0.2206], ["Ga", 0.8333, 0.6667, 0.2206], ["Ga", 0.8333, 0.1667, 0.2206], ["N", 0.1667, 0.6667, 0.2342], ["N", 0.3333, 1.0, 0.2342], ["N", 0.1667, 0.1667, 0.2342], ["N", 0.3333, 0.5, 0.2342], ["N", 0.5, 0.8333, 0.2342], ["N", 0.5, 0.3333, 0.2342], ["N", 0.6667, 0.6667, 0.2342], ["N", 0.8333, 1.0, 0.2342], ["N", 0.6667, 0.1667, 0.2342], ["N", 0.8333, 0.5, 0.2342], ["N", 0.0, 0.8333, 0.2342], ["N", 1.0, 0.3333, 0.2342], ["H", 0.3333, 1.0, 0.2558], ["H", 0.1667, 0.1667, 0.2558], ["H", 0.3333, 0.5, 0.2558], ["H", 0.5, 0.8333, 0.2558], ["H", 0.6667, 0.6667, 0.2558], ["H", 0.6667, 0.1667, 0.2558], ["H", 0.8333, 0.5, 0.2558], ["H", 0.0, 0.8333, 0.2558], ["H", 1.0, 0.3333, 0.2558], ["O", 0.5678, 0.2267, 0.8601], ["O", 0.0231, 0.4592, 0.7269], ["N", 0.3727, 0.4244, 0.7794], ["O", 0.9542, 0.0432, 0.6755], ["O", 0.7348, 0.0561, 0.7383], ["O", 0.0291, 0.4808, 0.634], ["Si", 0.6815, 0.3878, 0.6587], ["O", 0.6237, 0.43, 0.7722], ["N", 0.6853, 0.8263, 0.9574], ["O", 0.6519, 0.3027, 0.963], ["Si", 0.2203, 0.6108, 0.8506], ["N", 0.0777, 0.8864, 0.8625], ["N", 0.0111, 0.9566, 0.7256], ["O", 0.6726, 0.4274, 0.6262], ["O", 0.0144, 0.1634, 0.9151], ["O", 0.8728, 0.2141, 0.9641], ["O", 0.0796, 0.6759, 0.6702], ["Ta", 0.1427, 0.6964, 0.938], ["O", 0.7562, 0.0512, 0.9131], ["Si", 0.0305, 0.7568, 0.7758], ["N", 0.2565, 0.8627, 0.9119], ["N", 0.812, 0.6444, 0.86], ["O", 0.0478, 0.9869, 0.6304], ["O", 0.4755, 0.9697, 0.7384], ["Si", 0.5338, 0.1634, 0.9488], ["O", 0.8476, 0.132, 0.7915], ["N", 0.5804, 0.8798, 0.781], ["Si", 0.1313, 0.0378, 0.8423], ["O", 0.8947, 0.7159, 0.7562], ["Si", 0.0961, 0.2741, 0.8474], ["O", 0.1699, 0.001, 0.6781], ["Si", 0.5198, 0.4583, 0.7915], ["O", 0.3807, 0.9342, 0.7939], ["N", 0.6392, 0.766, 0.8337], ["Si", 0.1283, 0.7951, 0.8848], ["Ta", 0.5127, 0.285, 0.7445], ["O", 0.4193, 0.4373, 0.6326], ["N", 0.8702, 0.9436, 0.7742], ["O", 0.7329, 0.4306, 0.8996], ["O", 0.8458, 0.7022, 0.9645], ["Si", 0.978, 0.1825, 0.6594], ["O", 0.0811, 0.646, 0.7686], ["O", 0.4774, 0.4026, 0.7198], ["O", 0.8212, 0.1234, 0.6414], ["O", 0.4335, 0.4926, 0.9634], ["O", 0.9808, 0.729, 0.8094], ["Si", 0.1525, 0.5937, 0.655], ["O", 0.1543, 0.3756, 0.9582], ["Si", 0.8202, 0.6011, 0.8958], ["Si", 0.8714, 0.844, 0.7467], ["Si", 0.6696, 0.1023, 0.6565], ["N", 0.1576, 0.8376, 0.962], ["O", 0.225, 0.8924, 0.6314], ["Si", 0.6209, 0.0817, 0.7205], ["O", 0.0059, 0.4993, 0.9601], ["N", 0.3005, 0.6575, 0.9558], ["Si", 0.9819, 0.0977, 0.7945], ["N", 0.1183, 0.1741, 0.7692], ["Si", 0.7856, 0.7594, 0.9405], ["O", 0.5885, 0.5085, 0.8223], ["Si", 0.0255, 0.0415, 0.9304], ["Si", 0.313, 0.3162, 0.7122], ["Si", 0.1415, 0.0597, 0.7487], ["Si", 0.7243, 0.9295, 0.7588], ["Ta", 0.5266, 0.829, 0.8207], ["O", 0.0035, 0.0037, 0.821], ["O", 0.34, 0.5012, 0.9139], ["Si", 0.1862, 0.0015, 0.6442], ["O", 0.9529, 0.3439, 0.9152], ["Si", 0.2444, 0.9758, 0.9373], ["O", 0.1641, 0.0395, 0.92], ["Si", 0.6502, 0.6297, 0.847], ["Si", 0.5121, 0.9841, 0.772], ["Si", 0.3909, 0.3141, 0.6538], ["Si", 0.2131, 0.3559, 0.7648], ["Si", 0.2958, 0.0217, 0.7923], ["O", 0.7555, 0.2149, 0.8798], ["N", 0.368, 0.1122, 0.9579], ["O", 0.5521, 0.1666, 0.915], ["O", 0.0341, 0.0565, 0.9642], ["Ta", 0.6138, 0.9137, 0.9334], ["O", 0.1383, 0.4442, 0.7746], ["O", 0.3312, 0.6879, 0.8246], ["O", 0.2656, 0.0541, 0.8241], ["N", 0.6193, 0.233, 0.7239], ["O", 0.0897, 0.2524, 0.6343], ["O", 0.1785, 0.1898, 0.8577], ["Si", 0.6701, 0.1692, 0.8474], ["O", 0.9511, 0.1975, 0.8658], ["O", 0.1946, 0.5286, 0.6819], ["O", 0.6264, 0.1462, 0.7809], ["O", 0.5494, 0.0103, 0.6345], ["O", 0.5232, 0.3245, 0.6701], ["O", 0.9172, 0.6849, 0.6309], ["O", 0.7227, 0.6407, 0.9161], ["O", 0.3317, 0.6679, 0.8773], ["O", 0.7167, 0.2639, 0.6583], ["O", 0.529, 0.5726, 0.8729], ["O", 0.4001, 0.1617, 0.7753], ["Si", 0.8987, 0.1929, 0.8977], ["O", 0.5925, 0.0053, 0.8413], ["Si", 0.9831, 0.726, 0.8432], ["O", 0.2813, 0.2937, 0.6785], ["Si", 0.1057, 0.4105, 0.7054], ["N", 0.1086, 0.6775, 0.8568], ["O", 0.6321, 0.0366, 0.6879], ["O", 0.8953, 0.8915, 0.922], ["O", 0.3209, 0.1638, 0.6345], ["O", 0.9149, 0.7849, 0.6815], ["Si", 0.4364, 0.6213, 0.8908], ["Si", 0.0108, 0.9475, 0.6899], ["Si", 0.0294, 0.484, 0.7609], ["O", 0.5485, 0.0179, 0.9589], ["O", 0.7746, 0.2747, 0.8245], ["O", 0.2947, 0.6756, 0.6362], ["O", 0.2841, 0.1662, 0.7286], ["O", 0.5394, 0.7709, 0.9074], ["N", 0.9936, 0.6732, 0.9082], ["N", 0.2106, 0.3713, 0.7266], ["Si", 0.9296, 0.6654, 0.6643], ["O", 0.9895, 0.2818, 0.6858], ["O", 0.0662, 0.2501, 0.8148], ["Si", 0.6485, 0.2728, 0.8904], ["O", 0.7142, 0.8052, 0.7364], ["Si", 0.9913, 0.3489, 0.9483], ["N", 0.1527, 0.9337, 0.7708], ["Si", 0.3169, 0.5135, 0.9472], ["Si", 0.7885, 0.2368, 0.7913], ["O", 0.1633, 0.4429, 0.8527], ["O", 0.876, 0.3817, 0.7746], ["O", 0.7985, 0.5194, 0.6758]]}, "definitions": "The barrier for holes is the channel's valence edge less the insulator's, and that for electrons is the insulator's conduction edge less the channel's. By our own rule, the glass's valence edge passes over one filled level for every 20 anions, which in oxides usually puts it 0.2 to 0.7 eV under the highest, and with nitrogen can put it further. Its conduction edge passes over up to as many empty levels that are spread over fewer than ten atoms.", "run_times": ["r²SCAN and HSE06 on the channel's crystal (4 atoms): 11 s on 16 vCPUs (Intel Xeon).", "melt, quench and vibrations of the glass with PET-MAD, 6 runs (115 atoms): 1,166 to 3,035 s each on 4 vCPUs (AMD EPYC, Intel Xeon).", "r²SCAN relaxation of the glass in the DFT code, 6 runs (115 atoms): 168 to 322 s each on 16 vCPUs (Intel Xeon).", "levels of the glass in the DFT code, once with HSE06 and twice with dielectric-dependent PBE0, 6 runs (115 atoms): 246 to 887 s each on 16 vCPUs (Intel Xeon).", "melt and quench of the insulator on the channel with PET-MAD, 10 runs (299 atoms): 1,295 to 3,279 s each on 16 vCPUs (AMD EPYC).", "r²SCAN relaxation of the stack in the DFT code, 10 runs (389 atoms): 381 to 1,177 s each on 16 vCPUs (Intel Xeon)."]}